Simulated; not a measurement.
{"formula": "Ti3Pt2Ga2", "space_group": "C2/m", "property": "altermagnetism and spin splitting", "method": {"name": "r²SCAN", "program": "dft", "known_error": "Its classing of a given order agreed with a second analysis for all 137 antiferromagnets in our tests, so it is as sure as the calculated order and structure."}, "notes": ["The values leave out spin–orbit coupling.", "The remaining notes are on the crystal's structure and ground state.", "r²SCAN can give a metal moments that are too large, or that the real one lacks, and can choose the wrong order."], "caution": "The crystal's structure or ground state is in some doubt; see the notes after the results.", "structure": {"cell": {"a": 18.534, "b": 2.883, "c": 8.465, "beta": 103.5}, "sites": [["Ti", "2a", 0, 0, 0], ["Ti", "2c", 0, 0, 0.5], ["Ti", "4i", 0.2003, 0, 0.3433], ["Ti", "4i", 0.2022, 0, 0.8616], ["Pt", "4i", 0.3435, 0, 0.4219], ["Pt", "4i", 0.3569, 0, 0.9258], ["Ga", "4i", 0.4311, 0, 0.2221], ["Ga", "4i", 0.4327, 0, 0.7086]], "relaxed_in": "r²SCAN", "starting_structure": "a calculated one from the Alexandria database"}, "values": {"is_altermagnet": false, "largest_spin_moment_within_a_sphere_μB": 0.82}, "ground_state": {"method": "r²SCAN", "program": "dft", "energy_above_hull_meV_per_atom": 90, "magnetic_order": "antiferromagnetic", "kind_of_order_is_decided_in_this_method": false}, "notes_on_the_results": {"notes": ["In the calculated order, spins are parallel out to 5.77 Å, and opposed in all of the Ti4–Ti4 pairs at 6.91 Å and in none at 7.66 Å. That leaves out the Ti atoms with smaller moments. An element's sites are numbered as they come in the structure. The real crystal's pattern can be another.", "It isn't an altermagnet, since a translation takes one spin's atoms to the other's, which makes the two spins' bands the same at every k-point. None of the orders that were searched is one.", "The remaining notes are on the crystal's structure and ground state.", "The crystal's relaxation began in space group Immm with 7 atoms in the primitive cell, and didn't keep that symmetry.", "The magnetic order is undecided, since the lowest states are too close to rank with confidence.", "Against the structure on which the magnetic orders were first compared, the lowest one's relaxation shifts atoms by up to 0.16 Å."]}}